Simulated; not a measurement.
{"material": "amorphous Al₈₀Sc₁₂La₈ oxide", "nominal_atomic_percent": {"Al": 32.0, "La": 3.2, "O": 60.0, "Sc": 4.8}, "how_its_cells_were_made": "The learned potential PET-MAD-S 1.6 cooled 6 melts of about 100 atoms (starting temperature 3000 to 3300 K) at 67 to 73 K/ps, with its pressure corrected to DFT's, to 45% of their starting temperature, and then to 300 K in a few ps. VASP, in r²SCAN+rVV10 without spin, then relaxed each glass's atoms and volume at 0 K. Springs kept the hot anions from pairing. So fast a quench leaves more disorder than a real glass has, and the composition may really crystallise or unmix.", "cell": "Number 3 of 6. One cell's values scatter about the glass's.", "atoms_in_the_cell": {"Al": 32, "La": 3, "O": 60, "Sc": 5}, "structure": {"method": "A learned potential's quench, last relaxed in r²SCAN+rVV10 by our DFT code.", "cubic_cell_side_angstrom": 10.568, "positions_angstrom": {"Al": [[6.85, 0.83, 2.27], [8.83, 9.67, 1.55], [7.5, 7.44, 3.6], [4.37, 2.86, 2.11], [6.43, 9.8, 10.09], [2.84, 0.64, 6.09], [9.69, 7.78, 5.7], [7.96, 10.21, 4.66], [2.42, 7.91, 2.26], [3.91, 3.6, 8.01], [2.27, 7.21, 4.77], [1.3, 5.64, 7.03], [6.55, 5.13, 1.55], [10.04, 7.05, 1.38], [6.55, 5.29, 7.38], [8.97, 5.22, 3.64], [2.01, 0.15, 9.25], [1.97, 2.01, 3.64], [8.52, 0.98, 7.01], [8.95, 3.82, 6.29], [9.15, 3.44, 0.33], [0.68, 9.89, 4.41], [4.46, 7.67, 6.77], [4.85, 9.38, 4.11], [5.21, 7.94, 1.43], [1.72, 8.62, 7.16], [9.7, 0.82, 9.71], [0.79, 4.31, 1.96], [2.91, 4.74, 4.06], [9.71, 5.51, 8.7], [7.54, 6.79, 9.96], [3.86, 0.11, 1.37]], "La": [[6.16, 2.82, 9.89], [6.01, 2.43, 5.0], [2.56, 6.54, 9.94]], "O": [[5.19, 4.11, 1.2], [0.89, 7.4, 6.05], [8.71, 2.6, 7.52], [7.85, 5.69, 8.58], [6.15, 0.65, 9.16], [10.14, 5.57, 2.33], [2.43, 5.5, 5.6], [3.67, 7.24, 1.17], [9.24, 10.52, 8.24], [8.77, 8.02, 2.2], [7.34, 5.65, 3.04], [8.59, 1.28, 5.22], [2.45, 2.08, 5.29], [2.3, 4.47, 8.06], [8.98, 6.67, 4.58], [6.33, 6.7, 0.66], [4.4, 0.08, 5.45], [7.22, 4.3, 6.12], [10.21, 4.18, 9.72], [5.29, 1.39, 1.47], [9.29, 6.88, 10.32], [9.84, 9.89, 0.15], [1.66, 9.91, 5.91], [4.85, 2.44, 7.04], [9.04, 7.87, 7.3], [7.32, 10.28, 0.96], [7.75, 4.45, 0.49], [6.26, 0.08, 3.8], [7.33, 8.55, 5.02], [3.87, 8.04, 5.15], [5.19, 8.97, 7.69], [7.38, 2.42, 2.87], [10.15, 4.94, 6.98], [5.88, 8.05, 3.05], [3.6, 2.77, 9.54], [7.06, 0.02, 6.6], [1.09, 7.58, 1.07], [3.68, 9.45, 2.71], [2.64, 6.32, 3.27], [8.65, 0.1, 2.96], [0.62, 0.89, 3.62], [1.41, 8.45, 3.67], [0.77, 1.44, 9.44], [2.96, 7.42, 7.61], [10.16, 3.03, 1.72], [5.97, 6.78, 6.72], [0.6, 6.56, 8.55], [3.05, 0.43, 7.84], [8.52, 1.93, 10.35], [3.04, 1.7, 2.28], [5.05, 9.37, 0.45], [1.14, 9.25, 8.66], [1.61, 3.75, 3.39], [2.66, 10.42, 0.2], [5.25, 4.68, 8.39], [7.37, 8.46, 9.34], [9.38, 3.79, 4.54], [1.89, 4.55, 0.64], [4.34, 3.71, 3.72], [9.69, 9.42, 5.04]], "Sc": [[9.34, 2.03, 3.42], [1.64, 3.26, 9.68], [7.11, 8.54, 7.11], [9.82, 8.6, 9.03], [5.12, 0.37, 7.49]]}}, "density": {"method": "The volume that VASP's r²SCAN+rVV10 gave after the learned potential's quench.", "known_error": "It was 4% from the measured density (root mean square) in 45 oxide glasses and dense films.", "g_per_cm3": 3.47}, "thermal_conductivity": {"method": "Calculated by the harmonic theory of Allen and Feldman, in r²SCAN+rVV10 without spin, by our plane-wave PAW DFT code. That relaxed the cell's atoms again at its volume, to 0.003 eV/Å, and found its force constants by perturbation theory, at 500 eV and Γ. They were interpolated to 4×4×4 wavevectors, with the long-ranged forces of the Born charges. A mode's diffusivity sums its couplings to the others by the heat flux, and we gave that sum's delta function a Gaussian's standard deviation of 1.4 meV, which is four spacings of the lower half of the modes. The modes have Bose–Einstein statistics, and the structure is frozen at every temperature. Anharmonicity, the long free paths of sound waves, any electrons' heat and a film's interfaces are left out.", "known_error": "It usually reads low, and it failed its check on films. For about 55 bulk oxide glasses at room temperature, it gave a median 0.8 of the measured value, and 0.65 to 1.1 for eight in ten. About a quarter of those were measured as diffusivities, which we multiplied by our own heat capacities. For 19 oxide and nitride films the median was 0.8 too, but that range was 0.5 to 1.6, and it predicted the changes between one laboratory's films no better than assuming none. In–Zn and In–Ga–Zn oxides read 0.45 to 0.75, and no oxide of Hf or Zr could be checked. Other temperatures are nearly unchecked, and the cold values can be much lower still, as Si₃N₄'s was at 100 K.", "at_300_k_w_per_m_k": 1.2, "along_x_y_and_z_at_300_k_w_per_m_k": [1.23, 1.22, 1.16], "by_temperature_w_per_m_k": {"100 K": 0.489, "150 K": 0.756, "200 K": 0.954, "250 K": 1.1, "300 K": 1.2, "400 K": 1.34, "500 K": 1.42, "600 K": 1.46}}, "dielectric_response": {"method": "Perturbation theory in r²SCAN+rVV10 by our DFT code, on a shifted 2×2×2 mesh, with the ions' part from the harmonic modes at Γ. One soft mode can dominate that part in a cell.", "known_error": "These weren't themselves checked against measurements. In 356 oxide cells both constants were a median 2% above those of a method in VASP, whose static constant erred by about 25% against measured oxides. That one was 1.6 to 1.8 times too high for five of nine films with much La or Zr, and only 0.4 to 0.6 of the four highest measured constants, those of Nb₂O₅, SrTa₂O₆, LaLuO₃ and a bismuth borate.", "electronic_dielectric_constant": 3.05, "static_dielectric_constant": 10.3, "mean_born_charges_e": {"Al": 2.74, "La": 3.94, "O": -1.95, "Sc": 3.48}}, "run_times": ["r²SCAN+rVV10 relaxation, perturbation theory with a field and Allen–Feldman sums in our DFT code (100 atoms): 326 s on 16 vCPUs (AMD EPYC)."]}